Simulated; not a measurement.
{"molecule": "Mo(EtCp)(NO)", "what": "The cross section and rate for the ionisation of (ethylcyclopentadienyl)(nitrosyl)molybdenum by electrons, with its polarisability, in the gas", "formula": "C7H9MoNO", "ligands": {"EtCp": "ethylcyclopentadienyl", "NO": "nitrosyl"}, "about": "Each species is calculated as one molecule in vacuum, in its lowest form found. Molecules are chosen to fill series, and some have never been made.", "series": ["The ions of Mo(NO)X, in the gas", "The ions of Mo(EtCp)(CO)ₙ(NO), in the gas"], "method": {"structure": "The lowest form found of the neutral, a triplet, from starts that the learned potential OrbMol-v2 proposed. It was relaxed in ωB97X-D3(BJ), in PySCF.", "cross_section": "The binary-encounter-Bethe (BEB) model of Kim and Rudd (Phys. Rev. A 50, 3954), a formula with no fitted constant, on the binding and kinetic energies of Hartree–Fock orbitals from PySCF 2.15.1. Those are in def2-TZVP. The level with the largest share (81%) of the orbital that ωB97X-D3(BJ)'s ion lacks is moved to ωB97M-V's vertical ionisation energy, as is any that lies above that, and the others keep Hartree–Fock's energies, which are often too deep. The rates depend strongly on those levels, so they're rougher than the peak. It's the total over all the ions that a collision gives, but leaves out excitation followed by autoionisation. Orbitals of like energies are listed together. Atoms beyond Ne have that basis uncontracted, and SBKJC core potentials, after Huo and Kim (Chem. Phys. Lett. 319, 576). Ionisation from those cores is left out.", "on_G₀W₀'s_levels": "The same sum, on ωB97X-D3(BJ)'s orbitals in that basis, with their binding energies from PySCF's G₀W₀ (density-fitted, by analytic continuation), and with no level moved. Each estimates a band of the photoelectron spectrum, without spin–orbit coupling, though beyond about 20 eV a real band often breaks up into satellites. Levels that DFT puts deeper than 40 eV only keep DFT's energies, and are marked so. A level's make-up is Löwdin's, in the free atoms' orbitals. Each spin has levels of its own, which only roughly stand for the ion's multiplets.", "dipole_and_polarisability": "ωB97M-V without its VV10 term, in PySCF, with all electrons in x2c-TZVPPall and diffuse functions. The polarisability is the electronic part alone, from the dipole in small static fields."}, "checks_against_measurements": ["On 1 measured peak cross section of a transition metal's compound, BEB on Hartree–Fock's levels is off by 0.30 Å² (2.0%), but that is too few to judge. BEB on G₀W₀'s levels is off by 9.7%.", "The rates, and the cross sections away from the peak, aren't checked.", "On 23 measured first photoelectron bands of transition metals' compounds (mostly closed shells), G₀W₀ is off by a mean of 0.25 eV (2.6%) and at most 0.7 eV, which passes the limit of 5% that was set beforehand. Their deeper levels aren't checked.", "On 16 measured polarisabilities (of hydrides, halides, three metallocenes and OsO4), ωB97M-V is off by a mean of 0.31 Å³ (3.6%), which passes the limit of 6% that was set beforehand, as do its trends. It had no case like this one, so this counts as unchecked."], "doubts": ["Some of these results are doubtful; see the notes after them."], "vertical_ionisation_energy_eV": {"ωB97M-V": 6.45, "PBE0-D3(BJ)": 6.44, "r²SCAN-D4": 6.42, "B2GP-PLYP-D3(BJ)": 6.41}, "Hartree–Fock_orbitals_[binding_eV,kinetic_eV,electrons]": [[7.0, 40.4, 1, "moved to the ionisation energy"], [9.3, 38.0, 2], [9.5, 40.6, 1], [9.9, 49.2, 2], [9.9, 57.5, 1], [10.3, 49.5, 2], [11.4, 42.1, 1], [13.3, 32.0, 3], [13.6, 33.8, 2], [13.7, 37.1, 1], [14.0, 42.5, 1], [14.3, 44.5, 1], [14.7, 31.5, 2], [14.8, 34.8, 2], [15.4, 33.6, 3], [15.6, 33.8, 1], [16.0, 31.6, 2], [16.6, 48.9, 1], [16.8, 26.9, 1], [16.9, 35.2, 1], [17.7, 63.9, 1], [18.1, 53.6, 2], [18.9, 31.1, 2], [20.1, 32.3, 2], [20.7, 35.2, 2], [22.0, 69.0, 1], [23.2, 35.9, 2], [25.7, 72.4, 1], [26.1, 41.4, 2], [26.7, 41.1, 2], [28.8, 36.6, 2], [32.4, 38.6, 2], [38.3, 72.0, 1], [40.4, 75.6, 1], [46.0, 50.9, 1], [47.0, 50.0, 1], [48.2, 48.6, 1], [53.0, 49.1, 3], [78.9, 32.9, 1], [83.4, 32.3, 1], [306.0, 435.9, 14], [424.7, 602.0, 2], [559.3, 794.5, 2]], "BEB_cross_section_Å²": {"8 eV": 0.249, "10 eV": 0.711, "12 eV": 1.88, "15 eV": 3.92, "20 eV": 8.47, "30 eV": 15.5, "50 eV": 21.6, "70 eV": 23.1, "100 eV": 22.8, "200 eV": 18.4, "500 eV": 11.0, "1000 eV": 6.69}, "its_peak": {"eV": 78, "Å²": 23.2}, "BEB_rate_coefficient_for_Maxwellian_electrons_m³_per_s": {"kT = 2 eV": {"value": 1.1e-15, "with_the_methods'_highest_and_lowest_ionisation_energies": [1.1e-15, 1.1e-15]}, "kT = 3 eV": {"value": 6.4e-15, "with_the_methods'_highest_and_lowest_ionisation_energies": [6.4e-15, 6.5e-15]}, "kT = 5 eV": {"value": 3.4e-14, "with_the_methods'_highest_and_lowest_ionisation_energies": [3.4e-14, 3.4e-14]}, "kT = 10 eV": {"value": 1.6e-13, "with_the_methods'_highest_and_lowest_ionisation_energies": [1.6e-13, 1.6e-13]}}, "on_G₀W₀'s_levels": {"G₀W₀_levels_[binding_eV,kinetic_eV,electrons,make-up]": [[6.5, 47.6, 1, "35% Mo 4d, 28% C 2p"], [7.2, 55.4, 1, "37% O 2p, 34% Mo 4d"], [7.6, 49.1, 1, "75% Mo 4d"], [7.7, 56.7, 1, "40% Mo 4d, 39% O 2p"], [7.9, 51.1, 2, "74% Mo 4d"], [9.2, 34.8, 1, "77% C 2p"], [9.5, 35.1, 2, "75% C 2p"], [10.0, 36.8, 1, "66% C 2p, 28% Mo 4d"], [12.4, 33.2, 4, "64% C 2p, 34% H 1s"], [12.6, 35.1, 2, "78% C 2p"], [13.5, 35.0, 4, "76% C 2p"], [13.8, 34.3, 2, "72% C 2p"], [13.8, 46.6, 1, "38% N 2p, 35% O 2p"], [14.1, 35.2, 2, "67% C 2p, 26% H 1s"], [14.2, 47.3, 1, "38% N 2p, 38% O 2p"], [14.3, 40.5, 2, "38% C 2p, 21% N 2p"], [14.4, 49.0, 1, "41% O 2p, 39% N 2p"], [14.5, 34.5, 1, "64% C 2p"], [15.1, 51.0, 2, "28% O 2p, 23% C 2p"], [15.4, 36.8, 1, "50% C 2p"], [15.4, 41.2, 1, "41% C 2p, 20% O 2p"], [17.0, 32.5, 2, "60% C 2p, 21% H 1s"], [18.0, 31.8, 2, "52% C 2p, 25% H 1s"], [18.3, 36.0, 2, "50% C 2p, 24% C 2s"], [20.0, 61.0, 1, "24% N 2s"], [20.3, 48.7, 1, "25% C 2s, 21% C 2p"], [20.3, 74.1, 1, "36% N 2s, 22% O 2s"], [20.5, 37.1, 1, "37% C 2s, 31% C 2p"], [22.7, 41.4, 4, "53% C 2s, 29% C 2p"], [24.8, 37.4, 2, "60% C 2s, 20% C 2p"], [27.2, 39.2, 2, "64% C 2s, 23% C 2p"], [33.1, 74.9, 2, "48% O 2s, 26% N 2s"], [43.4, 50.2, 2, "98% Mo 4p", "DFT's"], [45.2, 49.4, 3, "97% Mo 4p", "DFT's"], [45.7, 49.1, 1, "95% Mo 4p", "DFT's"], [71.7, 33.0, 2, "96% Mo 4s", "DFT's"], [280.0, 435.5, 14, "99% C 1s", "DFT's"], [394.4, 601.4, 2, "100% N 1s", "DFT's"], [523.0, 793.8, 2, "100% O 1s", "DFT's"]], "BEB_cross_section_Å²": {"8 eV": 0.362, "10 eV": 1.68, "12 eV": 3.31, "15 eV": 6.33, "20 eV": 12.1, "30 eV": 20.3, "50 eV": 26.8, "70 eV": 28.1, "100 eV": 27.3, "200 eV": 21.7, "500 eV": 12.7, "1000 eV": 7.72}, "its_peak": {"eV": 72, "Å²": 28.1}, "BEB_rate_coefficient_for_Maxwellian_electrons_m³_per_s": {"kT = 2 eV": 2e-15, "kT = 3 eV": 1e-14, "kT = 5 eV": 5.1e-14, "kT = 10 eV": 2.2e-13}, "agreement": "Its first level, at 6.49 eV, is 1% above ωB97M-V's vertical ionisation energy. Its peak is 21% above that on Hartree–Fock's levels, and its rate at kT = 3 eV is 64% above theirs."}, "in_ωB97M-V": {"dipole_moment_D": 4.16, "mean_polarisability_Å³": 20.3}, "atoms_in_ωB97X-D3(BJ)_Å": "Mo 0.000 0.000 0.000; C -1.819 -1.312 0.745; C -0.652 -2.113 0.549; C -0.488 -3.280 -0.391; C -1.168 -3.100 -1.747; C 0.323 -1.677 1.513; C -0.243 -0.623 2.288; C -1.555 -0.384 1.792; H -2.750 -1.392 0.184; H -0.882 -4.182 0.109; H 0.590 -3.453 -0.538; H -1.028 -3.994 -2.374; H -2.253 -2.940 -1.638; H -0.745 -2.236 -2.282; H 1.312 -2.116 1.643; H 0.243 -0.093 3.106; H -2.253 0.366 2.169; N 1.073 -0.317 -1.372; O 1.773 -0.634 -2.282", "notes_on_the_results": {"doubts": ["The methods disagree on the spin of Mo(EtCp)(NO): the singlet is lower in B2GP-PLYP-D3(BJ), by up to 0.86 eV. The relaxed Mo(EtCp)(NO) is taken as the triplet in every method.", "In the reference determinant of B2GP-PLYP-D3(BJ), Mo(EtCp)(NO) is a mixture of spins (⟨S²⟩ is 2.83, against 2.00 for a pure triplet), which makes B2GP-PLYP-D3(BJ) less sure.", "In ωB97M-V, Mo(EtCp)(NO)⁺ at the neutral's structure is a mixture of spins (⟨S²⟩ is 1.38, against 0.75 for a pure doublet), and no energy is corrected for that."]}, "run_times": ["ωB97X-D3(BJ) relaxations of a neutral species, with its vibrations, and its single points in four functionals and with spin–orbit coupling, and its ions at that structure, its Hartree–Fock orbitals and its dipole in small fields, in PySCF (19 atoms): 3,500 s on 16 vCPUs (AMD EPYC).", "ωB97X-D3(BJ) single points of a neutral and its cation, with the neutral's Hartree–Fock orbitals and G0W0 levels, in PySCF (19 atoms): 412 s on 16 vCPUs (Intel Xeon)."]}